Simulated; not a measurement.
{"case": "Te in place of Si at the interface of TiSi(001) on Si(111)", "method": "The results below are calculated by density functional theory, and not measured. Each follows the name of its functional. The learned potential PET-MAD relaxed 179 starting structures. From its lowest, undistorted sites, forms found in other regions and displacements of the best, r²SCAN in our DFT code (PAW, 500 eV, Gaussian smearing of 0.1 eV) relaxed 21 to 0.02 eV/Å on a shifted 3×3 k-mesh, and gave the listed sites' values on 6×6. The slab has a dipole correction. Its two ends are held, at the distance that PET-MAD's relaxation or else the clean cell gave, unless r²SCAN's stress across it was over 0.3 GPa and so reset that. HSE06, also in our DFT code, ran on the whole cell at r²SCAN's structures. Its value is its difference from r²SCAN on 4×4, added to r²SCAN's. Taking that on 3×3 instead moves the energies and shifts that are given by up to 0.01 eV. For 5 of HSE06's sites our DFT code warned that a state with a gap or unpaired electrons might lie lower, which wasn't pursued. Band edges are the bulk crystal's in the same functional, placed in the cell by the potential at its atoms. For the lower density, only each region's lowest site, and any undistorted rival of a distorted one, were relaxed again by r²SCAN in a wider cell, with spin where they had it and values on 3×3. The meshes leave a change of under about 0.03 eV between the densities unresolved. A site has spin only where a moment is given. Nothing has spin–orbit coupling.", "check_against_measurements": "This method failed its check against measurements: r²SCAN missed 14 segregation and partition energies at silicides and germanides by 0.46 eV (root mean square), against 0.28 eV for guessing zero, though nearly all of those rest on one study each and about half weren't at equilibrium. Its shifts at the lowest site missed 22 measured changes in the effective barrier, mostly at unknown densities of dopant, by 0.26 eV, against 0.29 eV for guessing no change, and had the right sign for only 11 of the 15 that were 0.1 eV or more. No measurement tested the segregation energy from the semiconductor's interior, which site is lowest, the barriers themselves, or any value in HSE06 or at the lower density.", "numerical_checks": "In 24 cases at contacts, r²SCAN single points in VASP came within 0.08 eV of our DFT code's for one segregation energy each and any shift, and a finer k-mesh moved those by up to 0.04 eV. A longer search found no lower site for that energy but for a form of Se in Si that only a dense sheet can take. A slab thinner by a fifth moved four dopants' energies at one contact by up to 0.07 eV from the semiconductor's interior and 0.13 eV from the metal's.", "limits": "This is one ordered interface at 0 K, with one dopant atom in each cell. It has no steps, dislocations, vacancies, clusters or second phases, which can dominate a real sample, and nothing tests whether so much of the dopant would dissolve.", "interface": "Calculated figures here are r²SCAN's, unless another method is named. TiSi (FeB type, space group Pnma, with a = 6.51, b = 3.63 and c = 4.99 Å before straining) is laid with its (001) face on Si(111), and its [0 1 0] direction along the semiconductor's [1 0 −1]. The semiconductor has r²SCAN's own lattice, and the contact is strained to fit it, by +6.0% along that direction and +2.5% across it. That leaves it under a mean tension of 7.7 GPa, which a relaxed film lacks. That stress lowers a dopant's energy inside the contact by about 0.24 eV for each 5 Å³ that it adds, and does the opposite for one that shrinks the crystal. This orientation was picked because it fits a small cell, and needn't be the one in which a real film grows. The Si ends in a plane of 4 Si. The next plane has 2 Ti and 2 Si, and the one over it 2 Ti and 2 Si. The bonds from the semiconductor to the contact, up to 1.2 times the sum of the covalent radii, are 10 Si–Ti of 2.65 to 2.97 Å and 2 Si–Si of 2.34 Å. The slab has 29 Å of the semiconductor under 16 Å of the contact. The contact's far face is held on the strained crystal's sites, and is bare. Hydrogen closes every bond of the semiconductor's far face. The learned potential PET-MAD searched over where each crystal ends and how the two lie, with single atoms of Ti and Si added or removed, and r²SCAN relaxed 4 of its lowest structures. The lowest of those was taken. Short anneals with that potential then found no lower arrangement of the same atoms. The search may have missed a lower structure, and kept only abrupt ones, so any mixing or further reaction of the two crystals is left out. The structure wasn't compared with a measured one.", "definitions": "The segregation energy is that of the cell with Te on the lowest site found at the interface, less that with it on the lowest found in one side's interior, both in place of Si. It is negative where the dopant prefers the interface, which reaches from about 4.4 Å under the boundary to 3.8 Å over it. The boundary is the height at which Si, below, meets TiSi. The energies in sites count from that lowest site at the interface. Every cell is neutral and has one dopant, so in an interior too the dopants form a sheet. Its carriers can pass to the other side, 1 to 2 nm away, so that reference isn't a bulk crystal's at a set Fermi level. The shift is the doped cell's barrier for electrons less the clean cell's, from the electrostatic potential at the deep atoms of each side, so that it includes any band bending in the first 1 to 2 nm. The barrier for holes changes by as much the other way. A barrier lies between the Fermi level and a band edge of bulk Si, and is negative where the Fermi level is in that band. Te was also tried in place of Ti or as an interstitial, with DFT only where the potential put that near the lowest. Sites that replace different atoms are compared at the chemical potentials that the crystals Si and TiSi set.", "warnings": ["In r²SCAN the fit leaves TiSi under a mean tension of 7.7 GPa, which can move a misfitting dopant's energy there by tenths of an eV from a relaxed film's.", "Some of these results are doubtful; see the notes after them."], "dopant_density_in_1e14_per_cm2": 1.95, "segregation_energy_eV": {"from the interior of Si": {"r2SCAN": -1.37, "HSE06": -1.24}, "from the interior of TiSi": {"r2SCAN": -1.17, "HSE06": -1.11}}, "electron_barrier_shift_eV": {"r2SCAN": -0.16, "HSE06": -0.2}, "lowest_site_at_the_interface": {"relaxed_in": "r2SCAN", "place": "the first atomic layer of TiSi", "sort": "in place of Si", "height_over_the_boundary_A": 1.0, "neighbours": "1 Si at 2.60 Å and 5 Ti at 2.64 to 2.88 Å", "replaces_atom": 90}, "partition_energy_eV": {"inside TiSi less inside Si": {"r2SCAN": null, "HSE06": null}}, "barriers_eV": {"r2SCAN": {"clean": {"for electrons": 0.24, "for holes": 0.53}, "doped": {"for electrons": 0.08, "for holes": 0.69}}, "HSE06": {"clean": {"for electrons": 0.35, "for holes": 0.8}, "doped": {"for electrons": 0.15, "for holes": 1.0}}}, "at_a_lower_density_in_r2SCAN": {"dopant_density_in_1e14_per_cm2": 0.49, "segregation_energy_eV": {"from the interior of Si": -1.63, "from the interior of TiSi": -1.08}, "electron_barrier_shift_eV": -0.05, "neighbours_at_the_interface": "1 Si at 2.60 Å and 5 Ti at 2.64 to 2.85 Å"}, "sites": [{"relaxed_in": "r2SCAN", "place": "the interior of Si", "sort": "in place of Si", "height_over_the_boundary_A": -14.4, "neighbours": "2 Si at 2.53 to 2.56 Å", "replaces_atom": 36, "an_atom_beside_it_bonds_to_one_beside_its_copy_in_the_next_cell": true, "largest_move_of_another_atom_A": 0.8, "counts_as_the_interface": false, "energy_eV": {"r2SCAN": 1.37, "HSE06": 1.24}, "raises_the_upper_ends_levels_against_the_lowers_by_eV": {"r2SCAN": 0.25}}, {"relaxed_in": "r2SCAN", "place": "the sixth atomic layer of Si", "sort": "in place of Si", "height_over_the_boundary_A": -8.1, "neighbours": "3 Si at 2.53 to 3.03 Å", "replaces_atom": 40, "an_atom_beside_it_bonds_to_one_beside_its_copy_in_the_next_cell": true, "largest_move_of_another_atom_A": 0.8, "counts_as_the_interface": false, "energy_eV": {"r2SCAN": 1.32}, "raises_the_upper_ends_levels_against_the_lowers_by_eV": {"r2SCAN": 0.24}}, {"relaxed_in": "r2SCAN", "place": "the third atomic layer of Si", "sort": "in place of Si", "height_over_the_boundary_A": -4.0, "neighbours": "3 Si at 2.60 to 2.61 Å", "replaces_atom": 74, "largest_move_of_another_atom_A": 0.9, "counts_as_the_interface": true, "energy_eV": {"r2SCAN": 0.95, "HSE06": 1.0}, "electron_barrier_shift_eV": {"r2SCAN": -0.24, "HSE06": -0.33}}, {"relaxed_in": "r2SCAN", "place": "the first atomic layer of Si", "sort": "in place of Si", "height_over_the_boundary_A": -1.3, "neighbours": "1 Si at 2.53 Å and 2 Ti at 2.90 Å", "replaces_atom": 72, "an_atom_beside_it_bonds_to_one_beside_its_copy_in_the_next_cell": true, "largest_move_of_another_atom_A": 0.7, "counts_as_the_interface": true, "energy_eV": {"r2SCAN": 0.08, "HSE06": -0.14}, "electron_barrier_shift_eV": {"r2SCAN": null, "HSE06": null}}, {"relaxed_in": "r2SCAN", "place": "the first atomic layer of Si", "sort": "in place of Si", "height_over_the_boundary_A": -0.9, "neighbours": "3 Si at 2.68 to 2.69 Å and 2 Ti at 2.86 to 3.12 Å", "replaces_atom": 76, "counts_as_the_interface": true, "energy_eV": {"r2SCAN": 0.23}, "electron_barrier_shift_eV": {"r2SCAN": -0.22}}, {"relaxed_in": "r2SCAN", "place": "the first atomic layer of TiSi", "sort": "in place of Si", "height_over_the_boundary_A": 1.0, "neighbours": "1 Si at 2.60 Å and 5 Ti at 2.64 to 2.88 Å", "replaces_atom": 90, "counts_as_the_interface": true, "energy_eV": {"r2SCAN": 0.0, "HSE06": 0.0}, "electron_barrier_shift_eV": {"r2SCAN": -0.16, "HSE06": -0.2}}, {"relaxed_in": "r2SCAN", "place": "the second atomic layer of TiSi", "sort": "in place of Si", "height_over_the_boundary_A": 1.6, "neighbours": "6 Ti at 2.74 to 2.92 Å and 2 Si at 2.77 to 2.78 Å", "replaces_atom": 91, "counts_as_the_interface": true, "energy_eV": {"r2SCAN": 0.65}, "electron_barrier_shift_eV": {"r2SCAN": -0.09}}, {"relaxed_in": "r2SCAN", "place": "the interior of TiSi", "sort": "in place of Si", "height_over_the_boundary_A": 9.1, "neighbours": "7 Ti at 2.64 to 2.88 Å and 2 Si at 2.72 to 2.73 Å", "replaces_atom": 110, "counts_as_the_interface": false, "energy_eV": {"r2SCAN": 1.17, "HSE06": 1.11}}], "change_in_an_electrons_potential_energy": {"about": "In r²SCAN, with the dopant on that lowest site: the median over the other atoms in slices of 4 Å, against the deep atoms of Si.", "height_over_the_boundary_A": [-30, -27, -22, -18, -14, -10, -5, -1, 2, 6, 10, 14, 17], "eV": [0.0, 0.0, 0.0, 0.0, 0.0, 0.0, -0.01, 0.0, 0.17, 0.15, 0.16, 0.17, 0.17]}, "why_null": ["For r²SCAN's partition energy, HSE06's partition energy and a shift in sites: a site's form may exist only in a dense sheet, and no wider cell bore it out."], "structures": {"about": "Cartesian positions in Å, both relaxed in r²SCAN. The doped one has the lowest site at the interface, and began from PET-MAD's relaxed structure. Atoms count from 1.", "cell": [[7.6993, 0.0, 0.0], [-3.8496, 6.6678, 0.0], [0.0, 0.0, 61.125]], "boundary_z": 38.04, "held_atoms": [1, 2, 8, 9, 15, 16, 22, 23, 29, 30, 31, 32, 119, 120, 121, 122, 137, 138, 139, 140], "clean": ["Si -1.911 3.332 7.995", "Si 0.014 4.444 8.755", "Si 0.013 4.444 11.110", "Si 1.937 5.555 11.896", "Si 1.936 5.555 14.253", "Si -3.839 6.666 15.039", "Si -3.840 6.666 17.397", "Si -3.835 6.666 7.995", "Si 1.939 1.110 8.755", "Si 1.938 1.110 11.110", "Si 3.862 2.221 11.897", "Si 3.861 2.221 14.253", "Si -1.914 3.333 15.040", "Si -1.915 3.333 17.397", "Si 1.939 3.333 7.995", "Si 3.864 4.444 8.755", "Si 3.862 4.443 11.110", "Si -1.913 5.555 11.896", "Si -1.914 5.555 14.253", "Si 0.011 6.666 15.040", "Si 0.010 6.666 17.397", "Si 0.014 6.666 7.995", "Si 5.788 1.110 8.754", "Si 5.787 1.110 11.109", "Si 0.012 2.221 11.896", "Si 0.011 2.221 14.253", "Si 1.935 3.333 15.039", "Si 1.934 3.333 17.397", "H -1.911 3.333 6.500", "H -3.835 6.666 6.500", "H 1.939 3.333 6.500", "H 0.014 6.666 6.500", "Si 1.934 1.110 18.183", "Si 1.933 1.110 20.540", "Si 3.857 2.221 21.327", "Si 3.856 2.220 23.685", "Si -1.919 3.334 24.468", "Si -1.919 3.334 26.824", "Si 0.005 4.440 27.617", "Si 0.004 4.436 29.976", "Si 1.928 5.563 30.738", "Si 0.009 4.444 18.184", "Si 0.008 4.444 20.542", "Si 1.932 5.556 21.327", "Si 1.931 5.556 23.684", "Si -3.844 6.666 24.474", "Si -3.844 6.665 26.832", "Si 1.929 1.114 27.612", "Si 1.929 1.118 29.968", "Si 3.854 2.213 30.777", "Si 5.783 1.110 18.183", "Si 5.782 1.110 20.540", "Si 0.007 2.221 21.327", "Si 0.006 2.220 23.685", "Si 1.931 3.334 24.468", "Si 1.930 3.334 26.824", "Si 3.854 4.440 27.617", "Si 3.854 4.436 29.976", "Si -1.921 5.563 30.738", "Si 3.859 4.444 18.184", "Si 3.858 4.444 20.541", "Si -1.917 5.556 21.327", "Si -1.918 5.556 23.684", "Si 0.006 6.666 24.474", "Si 0.005 6.665 26.832", "Si 5.779 1.114 27.612", "Si 5.779 1.118 29.968", "Si 0.004 2.213 30.777", "Si 1.928 5.552 33.089", "Si 3.853 6.650 33.889", "Si 3.854 6.508 36.248", "Si 1.929 1.112 36.905", "Si 3.853 2.230 33.144", "Si -1.921 3.356 33.908", "Si -1.919 3.413 36.254", "Si 0.005 4.318 37.330", "Si -1.921 5.552 33.089", "Si 0.003 6.650 33.889", "Si 0.005 6.508 36.248", "Si 5.778 1.112 36.905", "Si 0.004 2.230 33.144", "Si 1.928 3.356 33.908", "Si 1.931 3.412 36.254", "Si 3.854 4.318 37.329", "Ti 3.850 0.191 38.874", "Ti 1.938 0.978 41.368", "Ti 1.942 4.368 42.406", "Ti 3.853 3.527 39.925", "Si 0.012 5.848 41.343", "Si 1.928 2.022 39.066", "Si 1.931 5.351 39.881", "Si 3.861 2.545 42.335", "Ti 3.857 0.167 43.737", "Si 1.935 2.013 43.801", "Ti 0.000 0.191 38.874", "Ti 5.788 0.978 41.368", "Ti -1.908 4.368 42.406", "Ti 0.004 3.527 39.925", "Si 3.862 5.848 41.343", "Si 5.778 2.022 39.066", "Si -1.918 5.351 39.881", "Si 0.011 2.545 42.335", "Ti 0.007 0.167 43.737", "Si 5.784 2.013 43.801", "Ti 1.942 1.039 46.177", "Ti 1.941 4.378 47.307", "Ti 3.857 3.505 44.856", "Si 0.013 5.871 46.235", "Si 1.935 5.334 44.803", "Si 3.862 2.540 47.241", "Ti 3.855 0.166 48.613", "Ti 1.939 1.039 51.080", "Ti 1.932 4.351 52.161", "Ti 3.854 3.508 49.744", "Si 0.008 5.880 51.119", "Si 1.933 2.002 48.684", "Si 1.932 5.345 49.681", "Si 3.856 2.541 52.131", "Ti 3.848 0.161 53.492", "Ti 3.848 3.495 54.625", "Si 1.923 2.001 53.554", "Si 1.923 5.335 54.562", "Ti 5.791 1.040 46.176", "Ti -1.909 4.378 47.307", "Ti 0.008 3.505 44.856", "Si 3.863 5.871 46.235", "Si -1.915 5.334 44.803", "Si 0.012 2.540 47.241", "Ti 0.005 0.166 48.613", "Ti 5.789 1.039 51.080", "Ti -1.917 4.351 52.161", "Ti 0.005 3.508 49.744", "Si 3.858 5.880 51.119", "Si 5.782 2.002 48.684", "Si -1.917 5.345 49.681", "Si 0.007 2.541 52.131", "Ti -0.002 0.161 53.492", "Ti -0.002 3.495 54.625", "Si 5.773 2.001 53.554", "Si -1.926 5.335 54.562"], "doped": ["Si -1.911 3.332 7.887", "Si 0.014 4.444 8.647", "Si 0.013 4.444 11.001", "Si 1.938 5.556 11.787", "Si 1.937 5.556 14.144", "Si -3.838 6.668 14.930", "Si -3.839 6.668 17.287", "Si -3.835 6.666 7.887", "Si 1.939 1.110 8.647", "Si 1.938 1.110 11.001", "Si 3.863 2.222 11.788", "Si 3.862 2.222 14.144", "Si -1.913 3.334 14.930", "Si -1.914 3.334 17.287", "Si 1.939 3.333 7.887", "Si 3.864 4.444 8.647", "Si 3.863 4.444 11.001", "Si -1.912 5.556 11.788", "Si -1.913 5.556 14.144", "Si 0.012 6.668 14.930", "Si 0.011 6.668 17.287", "Si 0.014 6.666 7.887", "Si 5.788 1.110 8.646", "Si 5.788 1.110 11.001", "Si 0.013 2.222 11.788", "Si 0.012 2.222 14.144", "Si 1.936 3.334 14.929", "Si 1.936 3.335 17.286", "H -1.911 3.333 6.392", "H -3.835 6.666 6.392", "H 1.939 3.333 6.392", "H 0.014 6.666 6.392", "Si 1.935 1.112 18.071", "Si 1.934 1.113 20.428", "Si 3.858 2.223 21.216", "Si 3.857 2.224 23.573", "Si -1.917 3.337 24.352", "Si -1.918 3.337 26.707", "Si 0.003 4.444 27.502", "Si 0.001 4.440 29.861", "Si 1.929 5.566 30.607", "Si 0.010 4.446 18.073", "Si 0.010 4.446 20.431", "Si 1.934 5.558 21.217", "Si 1.932 5.559 23.574", "Si -3.842 6.669 24.361", "Si -3.842 6.669 26.720", "Si 1.930 1.117 27.505", "Si 1.929 1.120 29.862", "Si 3.856 2.218 30.664", "Si 5.785 1.112 18.073", "Si 5.784 1.112 20.430", "Si 0.009 2.223 21.215", "Si 0.009 2.223 23.573", "Si 1.932 3.336 24.358", "Si 1.931 3.337 26.715", "Si 3.858 4.444 27.502", "Si 3.859 4.439 29.861", "Si -1.920 5.566 30.638", "Si 3.860 4.446 18.073", "Si 3.859 4.446 20.431", "Si -1.916 5.559 21.214", "Si -1.917 5.560 23.571", "Si 0.007 6.669 24.361", "Si 0.005 6.669 26.720", "Si 5.780 1.119 27.495", "Si 5.779 1.124 29.850", "Si 0.002 2.218 30.664", "Si 1.929 5.563 32.951", "Si 3.842 6.654 33.778", "Si 3.821 6.500 36.142", "Si 1.929 1.079 36.573", "Si 3.861 2.234 33.031", "Si -1.922 3.359 33.816", "Si -1.924 3.397 36.167", "Si -0.005 4.326 37.223", "Si -1.921 5.558 32.994", "Si 0.014 6.654 33.778", "Si 0.039 6.500 36.142", "Si 5.779 1.108 36.868", "Si -0.004 2.234 33.031", "Si 1.928 3.367 33.765", "Si 1.927 3.431 36.102", "Si 3.857 4.326 37.222", "Ti 4.016 0.049 38.833", "Ti 1.944 0.953 41.412", "Ti 1.939 4.378 42.434", "Ti 3.969 3.595 39.901", "Si 0.013 5.859 41.348", "Te 1.928 2.026 38.995", "Si 1.932 5.292 39.971", "Si 3.867 2.548 42.325", "Ti 3.853 0.173 43.737", "Si 1.931 2.016 43.810", "Ti -0.156 0.047 38.834", "Ti 5.790 0.966 41.334", "Ti -1.909 4.384 42.400", "Ti -0.107 3.597 39.900", "Si 3.862 5.860 41.349", "Si 5.779 2.009 39.036", "Si -1.919 5.411 39.867", "Si 0.007 2.546 42.325", "Ti -0.001 0.175 43.740", "Si 5.780 2.019 43.788", "Ti 1.938 1.048 46.178", "Ti 1.938 4.383 47.309", "Ti 3.852 3.506 44.854", "Si 0.008 5.874 46.237", "Si 1.930 5.342 44.811", "Si 3.859 2.543 47.242", "Ti 3.852 0.169 48.615", "Ti 1.937 1.041 51.080", "Ti 1.931 4.351 52.161", "Ti 3.852 3.510 49.746", "Si 0.006 5.881 51.119", "Si 1.930 2.005 48.685", "Si 1.930 5.349 49.681", "Si 3.855 2.542 52.132", "Ti 3.848 0.161 53.492", "Ti 3.848 3.495 54.625", "Si 1.923 2.001 53.555", "Si 1.923 5.335 54.562", "Ti 5.789 1.048 46.171", "Ti -1.911 4.380 47.307", "Ti 0.003 3.505 44.853", "Si 3.862 5.874 46.239", "Si -1.919 5.340 44.799", "Si 0.010 2.543 47.241", "Ti 0.003 0.169 48.615", "Ti 5.787 1.041 51.080", "Ti -1.919 4.350 52.162", "Ti 0.002 3.510 49.746", "Si 3.856 5.881 51.120", "Si 5.780 2.004 48.682", "Si -1.920 5.348 49.680", "Si 0.006 2.542 52.132", "Ti -0.002 0.161 53.492", "Ti -0.002 3.495 54.625", "Si 5.773 2.001 53.555", "Si -1.926 5.335 54.562"]}, "notes_on_the_results": {"warnings": ["HSE06 puts another of the sites 0.14 eV under r²SCAN's lowest, which the main values keep.", "On some of the other sites r²SCAN's Fermi level reaches a band edge, which limits their shifts.", "On one or more of the main sites, an atom beside Te bonds to one beside its copy in the next cell. A lone dopant may not be able to take that form, so any values at the lower density are the better guide.", "In r²SCAN the segregation energy from Si changes by −0.26 eV at the lower density, so the main value isn't a lone dopant's."]}, "run_times": ["r²SCAN relaxation in our DFT code, 32 runs (140 atoms): 136 to 486 s each on 16 vCPUs (AMD EPYC).", "search of the dopant's sites with the learned potential PET-MAD (140 atoms): 502 s on 16 vCPUs (AMD EPYC).", "r²SCAN single point in our DFT code, 24 runs (140 atoms): 71 to 777 s each on 16 vCPUs (AMD EPYC, Intel Xeon).", "HSE06 single point in our DFT code, 12 runs (140 atoms): 184 to 441 s each on 32 vCPUs (AMD EPYC).", "r²SCAN relaxation in our DFT code, 4 runs (560 atoms): 638 to 1,215 s each on 60 vCPUs (Intel Xeon).", "r²SCAN single point in our DFT code, 4 runs (560 atoms): 340 to 757 s each on 60 vCPUs (AMD EPYC, Intel Xeon).", "run in our DFT code that needed a larger machine (560 atoms): 1,156 s on 60 vCPUs (Intel Xeon).", "r²SCAN band edges of a bulk crystal in our DFT code, 2 runs (2 atoms): 5 s each on 16 vCPUs (AMD EPYC).", "HSE06 band edges of a bulk crystal in our DFT code (2 atoms): 7 s on 16 vCPUs (AMD EPYC)."]}